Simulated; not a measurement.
{"formula": "Ba3ZrS5", "space_group": "I4/mcm", "property": "electric field gradients and quadrupole couplings", "method": {"name": "r²SCAN+rVV10", "program": "dft", "known_error": "In our tests on 74 crystals, 83 quadrupole couplings of various elements lay typically 10% from the measured ones, and within 25% four times in five, though small ones can be far off."}, "notes": ["The gradients are for atoms at rest. Vzz is the tensor's principal value of largest size. A coupling is the size of eQVzz/h, for the isotope's tabulated quadrupole moment Q (Stone, IAEA, INDC(NDS)-0833, 2021). A site's number counts its element's sites in the structure's order.", "The remaining notes are on the crystal's structure and ground state.", "The gap in r²SCAN+rVV10 is typically 20 to 30% too narrow, by our tests."], "values": {"sites": {"Ba1": {"Vzz_1e21_V_per_m2": -2.08, "asymmetry": 0.0, "isotope": "137Ba", "quadrupole_coupling_size_MHz": 11.9, "highest_NQR_line_MHz": 5.93}, "Ba2": {"Vzz_1e21_V_per_m2": -10.7, "asymmetry": 0.5, "isotope": "137Ba", "quadrupole_coupling_size_MHz": 61.3, "highest_NQR_line_MHz": 31.9}, "Zr": {"Vzz_1e21_V_per_m2": -3.42, "asymmetry": 0.0, "isotope": "91Zr", "quadrupole_coupling_size_MHz": 14.6, "highest_NQR_line_MHz": 4.37}, "S1": {"Vzz_1e21_V_per_m2": 2.12, "asymmetry": 0.0, "Vzz_axis": "along c", "isotope": "33S", "quadrupole_coupling_size_MHz": 3.56, "highest_NQR_line_MHz": 1.78}, "S2": {"Vzz_1e21_V_per_m2": -2.52, "asymmetry": 0.43, "Vzz_axis": "towards a neighbouring Zr", "isotope": "33S", "quadrupole_coupling_size_MHz": 4.23, "highest_NQR_line_MHz": 2.18}}}, "structure": {"cell": {"a": 8.423, "c": 14.475}, "sites": [["Ba", "4a", 0, 0, 0.25], ["Ba", "8h", 0.1601, 0.6601, 0], ["Zr", "4b", 0, 0.5, 0.25], ["S", "4c", 0, 0, 0], ["S", "16l", 0.1567, 0.6567, 0.3514]], "relaxed_in": "r²SCAN+rVV10", "starting_structure": "a calculated one from the Alexandria database"}, "ground_state": {"method": "r²SCAN+rVV10", "program": "dft", "energy_above_hull_meV_per_atom": 63, "magnetic_order": "none"}, "notes_on_the_results": {"notes": ["By Löwdin's projections, S1's p orbital along the axis of Vzz holds 1.62 electrons, and the two across it 1.61 each on average; S2's p orbital along the axis of Vzz holds 1.54 electrons, and the two across it 1.59 each on average. These counts move charge from anions to cations, so they compare only between sites with like neighbours, and to about 0.03 electron. In our tests an imbalance of under 0.2 electron followed the gradient poorly."]}, "run_times": {"this_property": ["r²SCAN+rVV10 single point with electric field gradients (18 atoms, 75 k-points): 28 s on 4 vCPUs (AMD EPYC).", "r²SCAN+rVV10 single point (18 atoms, 75 k-points): 34 s on 4 vCPUs (AMD EPYC).", "Together these used 4.1 vCPU-minutes."]}}